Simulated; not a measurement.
{"formula": "Ce4CmO9", "space_group": "Imm2", "property": "relaxed structure and formation energy", "method": {"name": "r²SCAN+U (U = 1 eV on Ce)", "program": "dft", "known_error": "On oxides and halides of Ce and uranium in our tests, it missed measured formation enthalpies by 0.04 eV per atom on average."}, "notes": ["DFT took every step of the relaxation. No distortion of lower symmetry was looked for, except any that an order of spins or orbitals brings, so the crystal may be unstable against one.", "The values with spin–orbit coupling rest on a further run, with no atom moved and the spins started along c. All the others leave it out.", "The hull is built from a list of measured and predicted phases of these elements, in the same method. Most of those were relaxed by a learned potential and then loosely by DFT, which in a few left the potential's cell as it was.", "The energies of the metals with a U, and of O₂, F₂ and Cl₂, each have a shift that is fitted to measured formation enthalpies.", "The density takes Cm's mass number as 247.", "The states at the Fermi level are averaged over about 0.1 eV.", "A label such as Ce1 counts that element's sites, in the structure's order.", "Nearly all the compounds of Cm from which the hull is built are copies of like elements' compounds, so a missing competing phase is likelier than usual.", "Curium has no stable isotope, so this crystal is radioactive.", "The formation energy isn't corrected for spin–orbit coupling.", "r²SCAN+U can choose the wrong magnetic order, or give one to a crystal that really has none.", "The moment on Ce is the spin alone, without the orbital moment, which opposes the spin and is usually larger."], "caution": "Some of these results are doubtful; see the notes after them.", "values": {"formation_energy_eV_per_atom": -3.725, "energy_above_hull_meV_per_atom": 31, "band_gap_eV": 0.0, "states_at_fermi_level_per_eV_per_atom": 0.59, "unenhanced_sommerfeld_coefficient_mJ_per_K2_per_mol_of_atoms": 1.39, "density_g_per_cm3": 7.63, "volume_Å3_per_atom": 14.8, "magnetic_order": "ferromagnetic", "kind_of_order_is_decided_in_this_method": false, "net_moment_μB_per_formula_unit": 8.0, "band_gap_with_spin_orbit_eV": 0.0, "states_at_fermi_level_with_spin_orbit_per_eV_per_atom": 0.63, "dimensions_of_bonding": 3, "is_polar": true, "nearest_neighbours_Å": {"Ce–O": 2.25, "Cm–O": 2.28}, "neighbours": {"Ce1": "8 O at 2.33 to 2.65 Å [CeO₈ cube]", "Ce2": "7 O at 2.25 to 2.43 Å", "Cm": "6 O (2 at 2.28, 2 at 2.36 and 2 at 2.38 Å)", "O1": "2 Cm at 2.28 Å and 2 Ce at 2.43 Å", "O2": "1 Cm at 2.38 Å and 3 Ce (2 at 2.40 and 1 at 2.65 Å)", "O3": "3 Ce (2 at 2.32 and 1 at 2.33 Å) and 1 Cm at 2.36 Å", "O4 and O5": "4 Ce at 2.25 to 2.45 Å"}, "shortest_distances_of_other_pairs_Å": {"Ce–Cm": 3.75, "Ce–Ce": 3.78, "Cm–Cm": 3.8}, "lowest_mixture_of_other_formulas": [{"formula": "Ce11O20", "space_group": "P-1", "share_of_atoms": 0.554, "formation_energy_eV_per_atom": -3.804, "structure_is_from": "the Materials Project"}, {"formula": "CeO2", "space_group": "Fm-3m", "share_of_atoms": 0.268, "formation_energy_eV_per_atom": -3.768, "structure_is_from": "the Materials Project"}, {"formula": "Cm2O3", "space_group": "Ia-3", "share_of_atoms": 0.179, "formation_energy_eV_per_atom": -3.588, "structure_is_by_analogy": true}], "energy_above_that_mixture_meV_per_atom": 31}, "structure": {"cell": {"a": 3.801, "b": 19.689, "c": 5.535}, "sites": [["Ce", "4d", 0, 0.1993, 0], ["Ce", "4d", 0, 0.3924, 0.0073], ["Cm", "2a", 0, 0, 0.9491], ["O", "2b", 0, 0.5, 0.2214], ["O", "4d", 0, 0.0855, 0.2539], ["O", "4d", 0, 0.1052, 0.7462], ["O", "4d", 0, 0.2979, 0.2495], ["O", "4d", 0, 0.3028, 0.7539]], "relaxed_in": "r²SCAN+U (U = 1 eV on Ce)", "before_relaxation": {"source": "a guess, made by putting other elements into another crystal's structure, with its cell estimated from like compounds, by learned potentials and a fit to DFT's volumes", "space_group": "Imm2", "cell": {"a": 3.796, "b": 19.637, "c": 5.52}, "sites": [["Ce", "4d", 0, 0.1997, 0], ["Ce", "4d", 0, 0.3931, 0.0051], ["Cm", "2a", 0, 0, 0.9448], ["O", "2b", 0, 0.5, 0.2199], ["O", "4d", 0, 0.0837, 0.2508], ["O", "4d", 0, 0.106, 0.7428], ["O", "4d", 0, 0.2973, 0.2514], ["O", "4d", 0, 0.3036, 0.7524]]}}, "notes_on_the_results": {"notes": ["One compound that might be among its lowest competing phases, Ce₁₆O₂₇ (from the Materials Project, space group P1, with 86 atoms in its primitive cell), went uncalculated, so the energy above the hull may be too low.", "Through its 8 O, Ce1 shares edges with 11 Ce and 1 Cm. Through its 7 O, Ce2 shares edges with 7 Ce and 2 Cm, and corners with 1 Ce and 2 Cm. Through its 6 O, Cm shares edges with 6 Ce, and corners with 4 Ce and 2 Cm (Cm–O–Cm 113°).", "The formation energy is relative to Ce's fitted energy, antiferromagnetic distorted double hcp Cm and O₂'s fitted energy.", "Another structure of this formula, one built by analogy in space group I-4, lies 6 meV per atom below the crystal. That structure has a formation energy of −3.731 eV per atom and 14.8 Å³ per atom, and is listed with 14 atoms in its primitive cell. On its own mesh of k-points, that structure's gap is zero in r²SCAN+U (a full calculation may find another magnetic order, and a gap that differs by about 1 eV).", "The relaxed crystal is itself among the listed phases, one built by analogy with a form of Ce₄SmO₉.", "The magnetic order is undecided, since the lowest states are too close to rank with confidence.", "An order of the f orbitals shifts atoms by up to 0.02 Å, which is averaged out in the structure that is given.", "Occupations of the f shells' natural orbitals, out of 1 for each spin, with U = 1 eV on Ce: Ce1, majority 0.36, 0.11, 0.05, 0.04, 0.03 × 2, 0.02 and minority 0.10, 0.04 × 2, 0.03 × 2, 0.02 × 2; half of Ce2, majority 0.36, 0.10, 0.06, 0.05, 0.03 × 3 and minority 0.08, 0.04 × 2, 0.03 × 3, 0.02; half of Ce2, majority 0.13, 0.12, 0.07, 0.05 × 2, 0.04 × 2 and minority 0.11, 0.07, 0.05, 0.04 × 3, 0.03.", "The electrons with a U may settle in several states, and this is the lowest that a search found in this cell. The orbitals with a U have less symmetry than the starting structure, and the atoms were free to follow.", "Its Fermi level lies about 0.1 eV above a gap of about 1.1 eV, with 1 electron between them for every 14 atoms.", "The crystal comes out as a metal with its U, which suits insulators: a U favours moments, and an order of charges or orbitals that would open a gap can be missed."]}, "run_times": {"relaxation_and_ground_state": ["r²SCAN+U single point, 6 runs (14 atoms, spin-polarised): from 29 s (25 k-points, light settings) to 97 s (48 k-points) on 4 vCPUs (AMD EPYC), summing to 5.8 min.", "r²SCAN+U single point, 30 runs (spin-polarised): from 47 s (14 atoms, 196 k-points, light settings) to 25 min (28 atoms, 80 k-points, light settings) on 16 vCPUs, summing to 3.3 h.", "r²SCAN+U single point (28 atoms, 240 k-points, spin-polarised): 21 min on 32 vCPUs (AMD EPYC).", "r²SCAN+U search for the lowest filling of the orbitals, 3 runs (14 atoms, 15 k-points, spin-polarised, light settings): 28 s to 2.9 min each on 4 vCPUs (AMD EPYC), summing to 5.2 min.", "r²SCAN+U relaxation, 2 runs (14 atoms, spin-polarised): 4.1 min (192 k-points, 2 steps) and 16 min (240 k-points, 8 steps) on 16 vCPUs (Intel Xeon).", "r²SCAN+U single point, with its SCF unconverged (28 atoms, 240 k-points, spin-polarised): 25 min on 16 vCPUs (Intel Xeon).", "r²SCAN+U single point with band energies, 2 runs (14 atoms, 480 k-points, spin-polarised): 6.5 min (bands at 311 k-points) and 8.8 min (bands at 28 k-points) on 16 vCPUs (Intel Xeon).", "r²SCAN+U single point with density of states (14 atoms, 120 k-points, 960-point k-mesh for the density of states, spin-polarised): 2.3 min on 16 vCPUs (Intel Xeon).", "r²SCAN+U+SOC single point with density of states (14 atoms, 120 k-points, 960-point k-mesh for the density of states): 17 min on 16 vCPUs (Intel Xeon).", "Together these used 86 vCPU-hours."]}}